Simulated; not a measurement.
{"formula": "Fr3La(PO4)2", "space_group": "P-3m1", "property": "spin–orbit splittings at the band edges", "method": {"name": "r²SCAN with spin–orbit coupling", "program": "dft", "known_error": "In our tests on 11 semiconductors with no atom heavier than tellurium, r²SCAN's split-off energies were typically 5% under the measured ones (in Carrier and Wei, arXiv:cond-mat/0403409), while its gaps are usually too narrow, and its spin splittings have had only one test against measurement (Sakano et al., arXiv:1205.3005)."}, "notes": ["The bands, and so the gap, were made self-consistent with spin–orbit coupling, with no atom moved.", "The crystal has an inversion, which with time reversal keeps every level twofold, so no band's spins are split.", "The remaining notes are on the crystal's structure and ground state.", "Nearly all the compounds of Fr from which the hull is built are copies of like elements' compounds, so a missing competing phase is likelier than usual.", "The gap in r²SCAN is typically 20 to 30% too narrow, by our tests."], "structure": {"cell": {"a": 6.006, "c": 8.763}, "sites": [["Fr", "1a", 0, 0, 0], ["Fr", "2d", "1/3", "2/3", 0.2321], ["La", "1b", 0, 0, 0.5], ["P", "2d", "1/3", "2/3", 0.7142], ["O", "2d", "1/3", "2/3", 0.8882], ["O", "6i", 0.1927, 0.8073, 0.6536]], "relaxed_in": "r²SCAN", "starting_structure": "a guess, made by putting other elements into another crystal's structure, with its cell estimated from like compounds, by learned potentials and a fit to DFT's volumes"}, "values": {"r²SCAN_gap_without_the_coupling_eV": 4.98, "r²SCAN_gap_with_the_coupling_eV": 4.98, "valence_top_at": "A", "conduction_bottom_at": "Γ", "valence_spin_splitting_meV": 0, "valence_spin_splitting_coefficient_α_eV_Å": 0, "conduction_spin_splitting_meV": 0, "conduction_spin_splitting_coefficient_α_eV_Å": 0}, "ground_state": {"method": "r²SCAN", "program": "dft", "energy_above_hull_meV_per_atom": 0, "magnetic_order": "none"}, "notes_on_the_results": {"notes": ["Without the coupling, neither edge is a threefold level that lies clear of the other bands, so no split-off energy is given."]}, "run_times": {"this_property": ["r²SCAN+SOC single point with band energies (14 atoms, 36 k-points, with a search for the band edges over many further k-points): 2.6 min on 16 vCPUs (Intel Xeon)."]}}